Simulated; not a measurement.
{"formula": "WS2", "space_group": "P6_3/mmc", "property": "large polarons", "method": {"name": "r²SCAN+rVV10, by Fröhlich's model and Feynman's solution of it, from the band masses, the Born charges and the vibrations at Γ, with the response to a field in r²SCAN", "program": "dft", "known_error": "In our tests on six simple semiconductors and halides, the electrons' coupling lay within 20% of the value that follows from measurements in five (listed by Devreese, arXiv:cond-mat/0004497) and was half of it in CuCl (whose measured phonon we took from memory), and holes, edges of d or f bands and compounds of Pb, Bi or Po weren't tested."}, "notes": ["Spin–orbit coupling is left out. Where the edge is made of the p, d or f levels of W, it can change a mass severalfold, and the other values change with the mass.", "Masses are in electron masses, at the polar phonons' energy from each band edge, and α is the Fröhlich coupling. The model leaves out short-range forces, which can trap a carrier whatever its α.", "Here k is in the reciprocal vectors of the cell that is given.", "The remaining notes are on the crystal's structure and ground state.", "A crystal with this formula and space group has been made, but this one began from another, predicted structure, and needn't have the same arrangement of atoms.", "The gap in r²SCAN+rVV10 is typically 20 to 30% too narrow, by our tests."], "caution": "Some of these results are doubtful; see the notes after them.", "structure": {"cell": {"a": 3.173, "c": 12.623}, "sites": [["W", "2b", 0, 0, 0.25], ["S", "4f", "1/3", "2/3", 0.1263]], "relaxed_in": "r²SCAN+rVV10", "starting_structure": "a calculated one from the Open Quantum Materials Database"}, "values": {"electron_frohlich_coupling": 0.002, "electron_polaron_binding_meV": 0.094, "electron_polaron_mass_m_e": 0.61, "hole_frohlich_coupling": 0.002, "hole_polaron_binding_meV": 0.1, "hole_polaron_mass_m_e": 0.69, "mean_longitudinal_polar_phonon_meV": 46}, "ground_state": {"method": "r²SCAN+rVV10", "program": "dft", "energy_above_hull_meV_per_atom": 6, "magnetic_order": "none"}, "notes_on_the_results": {"notes": ["ε∞ is 10.51 and ε₀ is 10.5, and 1/ε∞ − 1/ε₀, as a mean over directions, is 0.000152. The longitudinal polar modes that screen most lie between 44 and 54 meV.", "Electrons, at a point near k = (0.17, 0.17, 0): the conductivity mass is 0.61, and α uses ⟨√m⟩² = 0.62. Summed over the polar modes, α is 0.00, and with a mean phonon of 46 meV the length √(ħ/2mω) is 11.6 Å. The polaron is bound by 0.094 meV, and its mass is 0.61. Another valley at K, 0.06 eV further from the gap, is left out.", "Holes, at Γ: the conductivity mass is 0.69, and α uses ⟨√m⟩² = 0.69. Summed over the polar modes, α is 0.00, and with a mean phonon of 46 meV the length √(ħ/2mω) is 10.9 Å. The polaron is bound by 0.10 meV, and its mass is 0.69.", "The lowest vibration at Γ, at 18 cm⁻¹, is too near zero to tell whether the crystal would distort.", "With so narrow a calculated gap, ε∞ and a light band's mass can be far off, and the polarons' values with them.", "The remaining notes are on the crystal's structure and ground state.", "The crystal lies 6 meV per atom above another structure of this formula, a measured one (COD 9012191) in space group P6_3/mmc too but with its atoms arranged differently."]}, "run_times": {"this_property": ["r²SCAN+rVV10 finite-difference Γ-point phonons with their ground state (6 atoms, 243 k-points): 11 s on 16 vCPUs (AMD EPYC).", "r²SCAN DFPT permittivity and Born charges with their ground state (6 atoms, 243 k-points, 243-point k-mesh for the density and further k-points of its own for the field's response): 26 s on 4 vCPUs (AMD EPYC).", "r²SCAN+rVV10 single point with band energies, 6 runs (6 atoms, 98 k-points): from 4 s (bands at 1 k-point) to 6 s (bands at 11 k-points) on 4 vCPUs (AMD EPYC), summing to 29 s.", "Together these used 6.6 vCPU-minutes."]}}